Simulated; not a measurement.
{"formula": "TaI2Cl2", "space_group": "Immm", "property": "point defect", "of": {"defect": "I vacancy", "site": ["I", "4j", 0.5, 0, 0.1936]}, "method": {"name": "HSE06 supercell at one k-point, with the atoms held where r²SCAN+rVV10 left them after a search in PBEsol, and corrected for its size", "program": "VASP 6.6.1, with our DFT code for the band gap and the permittivities, and pydefect 0.10.1 for the correction", "known_error": "Seven anion vacancies' levels were 0.5 eV from measured ones on average."}, "notes": ["Charges from +3 to −1 were calculated, in a supercell of 50 atoms whose images lie 11.1 Å apart. There, at one mean-value k-point, away from Γ, VASP relaxed 16 defect structures with PBEsol, and then, with r²SCAN+rVV10, the best at each charge that the defect held. A relaxation stops, often at its first step in the second functional, once it is predicted to gain under 4 meV more in the first or 8 meV in the second, and that gain is counted. One that runs out of steps may have up to 50 meV left. The size correction (after Kumagai and Oba) uses a static permittivity of 5.5 to 11.0 by axis. Of two sites it is on the one that is lowest at a charge of +1, by 0.96 eV in PBEsol. Its other charges were started only there, and on another site its levels may differ.", "The remaining notes are on the crystal's structure and ground state.", "The gap of a halide in r²SCAN+rVV10 is typically 25 to 35% too narrow, by our tests."], "caution": "Some of these results are doubtful; see the notes after them.", "values": {"host_band_gap_eV": 2.0, "stable_charges": [2, 1, 0], "transition_levels": [{"charges": "+2/+1", "above_valence_band_eV": 0.09, "below_conduction_band_eV": 1.91}, {"charges": "+1/0", "above_valence_band_eV": 1.7, "below_conduction_band_eV": 0.3}]}, "structure": {"cell": {"a": 7.503, "b": 8.182, "c": 9.816}, "sites": [["Ta", "4e", 0.208, 0, 0], ["I", "4i", 0, 0, 0.231], ["I", "4j", 0.5, 0, 0.1936], ["Cl", "8n", 0.23, 0.2826, 0]], "relaxed_in": "r²SCAN+rVV10", "starting_structure": "a calculated one from the Materials Project"}, "ground_state": {"method": "r²SCAN+rVV10", "program": "our DFT code", "energy_above_hull_meV_per_atom": 0, "magnetic_order": "none"}, "notes_on_the_results": {"notes": ["VASP then ran HSE06 on four of the defect's structures and on the perfect cell, with the atoms held. Those are the states that were stable in r²SCAN or might become so, and the hybrid hasn't tested any other charge. The valence-band top is the perfect cell's highest level, moved by r²SCAN's step from its k-point to the true top, and the gap of 2.0 eV is HSE06's by our DFT code. These values leave out spin–orbit coupling, which narrows the ground state's gap by 0.06 eV.", "As the Fermi level rises through the gap, the defect's charge goes from +2 to +1, then 0. (+2/+1) lies 0.09 eV above the valence-band top and 1.91 eV below the conduction-band bottom. (+1/0) lies 1.70 eV above the valence-band top and 0.30 eV below the conduction-band bottom. No negative state was found to be stable in the gap.", "Counting from the valence-band top, the study from r²SCAN+rVV10's energies, in the same gap, has (+2/+1) at 0.17 eV; (+1/0) at 1.52 eV. Not all of that study's levels are settled.", "At a charge of +1, its 2 nearest Ta (at first 2.90 Å away) move about 0.2 Å outwards. At a charge of 0, with one unpaired electron and 78% of the atoms' spin on two Ta, its 2 nearest Ta (at first 2.90 Å away) move about 0.2 Å outwards. At a charge of +2, with one unpaired electron and 86% of the atoms' spin on two Ta, its 2 nearest Ta (at first 2.90 Å away) move about 0.15 Å outwards.", "At a charge of 0, HSE06 leaves a force of 0.8 eV/Å, net of any in the perfect cell, on an atom, so that state might gain up to some tenths of an eV by relaxing.", "That near the valence-band top, and at so high a charge, (+2/+1) may not lie in the gap at all, given the error of the correction for the cell's size.", "In the study in r²SCAN, the last hole at a charge of +2 is bound hardly more deeply, if at all, than one that traps itself in the perfect crystal, which gains 0.31 eV with its self-interaction avoided. So it may belong or pass to the host, and that charge may not be stable."]}, "run_times": {"this_property": ["Our DFT code, r²SCAN single point, 2 runs (10 atoms): 8 s (3×3×3 k-mesh) and 13 s (5×5×5 k-mesh) on 4 vCPUs (AMD EPYC).", "Our DFT code, r²SCAN single point with band energies, 2 runs (10 atoms, 3×3×3 k-mesh): 11 s (bands at 24 k-points) and 18 s (bands at 55 k-points) on 4 vCPUs (AMD EPYC).", "Our DFT code, HSE06 single point with band energies (10 atoms, 4×4×4 k-mesh, bands at 2 k-points): 2.2 min on 16 vCPUs (Intel Xeon).", "Our DFT code, r²SCAN single point with band energies (10 atoms, 4×4×4 k-mesh, bands at 4 k-points): 17 s on 4 vCPUs (Intel Xeon).", "Our DFT code, r²SCAN DFPT Γ-point phonons, permittivity and Born charges with their ground state (10 atoms, 96 k-points, further k-points of its own for the field's response): 70 s on 16 vCPUs (Intel Xeon).", "pydefect, finite-size charge corrections, 20 runs: 2 to 3 s each on 4 vCPUs (AMD EPYC), summing to 46 s.", "Its runs, timed or not, include those on the perfect crystal, and the semilocal search for the defect's structures."]}}